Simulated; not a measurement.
{"material": "amorphous Be₀.₆Si₀.₄O₁.₄ on GaN", "family": "amorphous insulators on GaN and silicon carbide", "design": {"channel": "GaN", "host": "Be", "guest": "Si", "share": 0.4, "nitrogen": 0}, "what": "one periodic stack of amorphous Be₀.₆Si₀.₄O₁.₄ and GaN(0001), with two interfaces", "formula": "Be34Ga120H18N120O89Si23", "method": "Quenched from the melt with the learned potential PET-MAD, and partly relaxed in r²SCAN with the channel's inner planes held. The barriers use this stack's line-up, HSE06 edges for the channel, and dielectric-dependent PBE0 edges for the vibrating glass. The channel is two mirrored halves, whose backs are capped with hydrogen and face each other across a gap.", "check_against_measurements": {"summary": "Barriers for holes were compared with 18 photoemission values from three groups, mostly of simple oxides on GaN. A change of insulator within one group's values was 0.63 eV off, against 1.03 eV for predicting no change, but among the metal oxides alone it was hardly better than predicting no change. Barriers for electrons failed the same check (1.6 eV off, no better than no change), and oxynitrides, the interface's own dipole and the other properties are unchecked.", "properties": {"barrier for holes": {"bar": "missed, with an error in a change of 0.63 eV, where 0.5 was allowed and predicting no change gives 1.03", "least_change_taken_as_resolved": "0.65 eV"}}, "failed": {"barrier for electrons": "an error in a change of 1.63 eV, against a bar of 0.50 and 1.60 for predicting no change"}}, "known_limit": "Against 12 measured cases on GaN and SiC, ten of this method's conduction edges were within about 0.8 eV, as often high as low. MgO's was about 3 eV too low, and that of an oxide of Al and Ti 1.5 eV too high. So a change in the barrier for electrons between insulators was no better than predicting none.", "caveats": ["By our own rule, a cell is partly crystallised if its cations' strongest Bragg peak is over half a perfect crystal's. Glassy ones have 0.15 to 0.4 of it, and some lie between.", "The hybrid's gaps of these glasses can miss those of real films by about 2 eV either way. Silica's is 9.9 eV against a measured 8.9 (Afanas'ev and Stesmans, 2000), and MgO's barriers on GaN are 2.3 eV for holes and 0.1 for electrons, against a measured 1.2 and 2.8 (Supardan and colleagues, 2019)."], "quench_ps": 13.8, "partly_crystallised": false, "strongest_bragg_peak_of_the_cations": 0.229, "barriers_ev": {"electrons": 3.004, "holes": 2.529}, "r2scan_gap_at_one_k_point_ev": 1.652, "largest_force_left_ev_angstrom": 0.073, "structure_from_learned_potential": {"lattice_angstrom": [[9.567, 5.524, 0.0], [-9.567, 5.524, 0.0], [0.0, 0.0, 46.142]], "sites_fractional": [["Ga", 0.0049, 0.5029, 0.6067], ["Ga", 0.1647, 0.8369, 0.6069], ["Ga", 0.0001, 0.0031, 0.6078], ["Ga", 0.1764, 0.3325, 0.6097], ["Ga", 0.3275, 0.6614, 0.6093], ["Ga", 0.3453, 0.1697, 0.6111], ["Ga", 0.5021, 0.5135, 0.6074], ["Ga", 0.672, 0.838, 0.6073], ["Ga", 0.4973, 0.9929, 0.6077], ["Ga", 0.6695, 0.3322, 0.6077], ["Ga", 0.8333, 0.6642, 0.6057], ["Ga", 0.8378, 0.1706, 0.6059], ["N", 0.1685, 0.6713, 0.5938], ["N", 0.3357, 0.0013, 0.5941], ["N", 0.1754, 0.1651, 0.5954], ["N", 0.3319, 0.5004, 0.5933], ["N", 0.4985, 0.8265, 0.5948], ["N", 0.5061, 0.3431, 0.5961], ["N", 0.6731, 0.6741, 0.5926], ["N", 0.8349, 0.0047, 0.5924], ["N", 0.6656, 0.1642, 0.5946], ["N", 0.8352, 0.4964, 0.5929], ["N", 0.9967, 0.8346, 0.5936], ["N", 0.0086, 0.3359, 0.5952], ["Ga", 0.1677, 0.6678, 0.5517], ["Ga", 0.3336, 0.0008, 0.5521], ["Ga", 0.1685, 0.1666, 0.5528], ["Ga", 0.3329, 0.5002, 0.5517], ["Ga", 0.4995, 0.8316, 0.5522], ["Ga", 0.5002, 0.3345, 0.5527], ["Ga", 0.6673, 0.6678, 0.5511], ["Ga", 0.8334, 1.0, 0.551], ["Ga", 0.6661, 0.1661, 0.5518], ["Ga", 0.8334, 0.4994, 0.5512], ["Ga", 0.9994, 0.8338, 0.5515], ["Ga", 0.0023, 0.3339, 0.5521], ["N", 0.0, 0.5, 0.5379], ["N", 0.1667, 0.8333, 0.5379], ["N", 0.0, 0.0, 0.5379], ["N", 0.1667, 0.3333, 0.5379], ["N", 0.3333, 0.6667, 0.5379], ["N", 0.3333, 0.1667, 0.5379], ["N", 0.5, 0.5, 0.5379], ["N", 0.6667, 0.8333, 0.5379], ["N", 0.5, 0.0, 0.5379], ["N", 0.6667, 0.3333, 0.5379], ["N", 0.8333, 0.6667, 0.5379], ["N", 0.8333, 0.1667, 0.5379], ["Ga", 0.0, 0.5, 0.4955], ["Ga", 0.1667, 0.8333, 0.4955], ["Ga", 0.0, 0.0, 0.4955], ["Ga", 0.1667, 0.3333, 0.4955], ["Ga", 0.3333, 0.6667, 0.4955], ["Ga", 0.3333, 0.1667, 0.4955], ["Ga", 0.5, 0.5, 0.4955], ["Ga", 0.6667, 0.8333, 0.4955], ["Ga", 0.5, 0.0, 0.4955], ["Ga", 0.6667, 0.3333, 0.4955], ["Ga", 0.8333, 0.6667, 0.4955], ["Ga", 0.8333, 0.1667, 0.4955], ["N", 0.1667, 0.6667, 0.4816], ["N", 0.3333, 1.0, 0.4816], ["N", 0.1667, 0.1667, 0.4816], ["N", 0.3333, 0.5, 0.4816], ["N", 0.5, 0.8333, 0.4816], ["N", 0.5, 0.3333, 0.4816], ["N", 0.6667, 0.6667, 0.4816], ["N", 0.8333, 1.0, 0.4816], ["N", 0.6667, 0.1667, 0.4816], ["N", 0.8333, 0.5, 0.4816], ["N", 0.0, 0.8333, 0.4816], ["N", 1.0, 0.3333, 0.4816], ["Ga", 0.1667, 0.6667, 0.4392], ["Ga", 0.3333, 1.0, 0.4392], ["Ga", 0.1667, 0.1667, 0.4392], ["Ga", 0.3333, 0.5, 0.4392], ["Ga", 0.5, 0.8333, 0.4392], ["Ga", 0.5, 0.3333, 0.4392], ["Ga", 0.6667, 0.6667, 0.4392], ["Ga", 0.8333, 1.0, 0.4392], ["Ga", 0.6667, 0.1667, 0.4392], ["Ga", 0.8333, 0.5, 0.4392], ["Ga", 0.0, 0.8333, 0.4392], ["Ga", 1.0, 0.3333, 0.4392], ["N", 0.0, 0.5, 0.4253], ["N", 0.1667, 0.8333, 0.4253], ["N", 0.0, 0.0, 0.4253], ["N", 0.1667, 0.3333, 0.4253], ["N", 0.3333, 0.6667, 0.4253], ["N", 0.3333, 0.1667, 0.4253], ["N", 0.5, 0.5, 0.4253], ["N", 0.6667, 0.8333, 0.4253], ["N", 0.5, 0.0, 0.4253], ["N", 0.6667, 0.3333, 0.4253], ["N", 0.8333, 0.6667, 0.4253], ["N", 0.8333, 0.1667, 0.4253], ["Ga", 0.0, 0.5, 0.3829], ["Ga", 0.1667, 0.8333, 0.3829], ["Ga", 0.0, 0.0, 0.3829], ["Ga", 0.1667, 0.3333, 0.3829], ["Ga", 0.3333, 0.6667, 0.3829], ["Ga", 0.3333, 0.1667, 0.3829], ["Ga", 0.5, 0.5, 0.3829], ["Ga", 0.6667, 0.8333, 0.3829], ["Ga", 0.5, 0.0, 0.3829], ["Ga", 0.6667, 0.3333, 0.3829], ["Ga", 0.8333, 0.6667, 0.3829], ["Ga", 0.8333, 0.1667, 0.3829], ["N", 0.1667, 0.6667, 0.3691], ["N", 0.3333, 1.0, 0.3691], ["N", 0.1667, 0.1667, 0.3691], ["N", 0.3333, 0.5, 0.3691], ["N", 0.5, 0.8333, 0.3691], ["N", 0.5, 0.3333, 0.3691], ["N", 0.6667, 0.6667, 0.3691], ["N", 0.8333, 1.0, 0.3691], ["N", 0.6667, 0.1667, 0.3691], ["N", 0.8333, 0.5, 0.3691], ["N", 0.0, 0.8333, 0.3691], ["N", 1.0, 0.3333, 0.3691], ["H", 0.3333, 1.0, 0.3469], ["H", 0.1667, 0.1667, 0.3469], ["H", 0.3333, 0.5, 0.3469], ["H", 0.5, 0.8333, 0.3469], ["H", 0.6667, 0.6667, 0.3469], ["H", 0.6667, 0.1667, 0.3469], ["H", 0.8333, 0.5, 0.3469], ["H", 0.0, 0.8333, 0.3469], ["H", 1.0, 0.3333, 0.3469], ["Ga", 0.9955, 0.4988, 0.0021], ["Ga", 0.1659, 0.8351, 0.0004], ["Ga", 0.9967, 0.9952, 0.0004], ["Ga", 0.1609, 0.3308, 0.9982], ["Ga", 0.3318, 0.6701, 0.0006], ["Ga", 0.3406, 0.1686, 0.9983], ["Ga", 0.5044, 0.5036, 0.9992], ["Ga", 0.6649, 0.8271, 0.0002], ["Ga", 0.505, 0.997, 0.9981], ["Ga", 0.667, 0.3348, 0.0015], ["Ga", 0.8402, 0.667, 0.0004], ["Ga", 0.8288, 0.1623, 0.0007], ["N", 0.1625, 0.6654, 0.0138], ["N", 0.3408, 0.0023, 0.0131], ["N", 0.1683, 0.1671, 0.0112], ["N", 0.3302, 0.4982, 0.0114], ["N", 0.5004, 0.8321, 0.0151], ["N", 0.5001, 0.3357, 0.0147], ["N", 0.6717, 0.6657, 0.0143], ["N", 0.8294, 0.9977, 0.0139], ["N", 0.6652, 0.1661, 0.0135], ["N", 0.8319, 0.4961, 0.0164], ["N", 0.0018, 0.8355, 0.0155], ["N", 0.9982, 0.3299, 0.0139], ["Ga", 0.1662, 0.667, 0.0563], ["Ga", 0.3354, 0.001, 0.0555], ["Ga", 0.1675, 0.1668, 0.0551], ["Ga", 0.3333, 0.4997, 0.0553], ["Ga", 0.5006, 0.834, 0.0564], ["Ga", 0.5, 0.3337, 0.0563], ["Ga", 0.6677, 0.6665, 0.0562], ["Ga", 0.8323, 0.9991, 0.0562], ["Ga", 0.6658, 0.1663, 0.056], ["Ga", 0.8328, 0.4996, 0.0573], ["Ga", 0.0, 0.8332, 0.0567], ["Ga", 0.9999, 0.3327, 0.0563], ["N", 0.0, 0.5, 0.0702], ["N", 0.1667, 0.8333, 0.0702], ["N", 0.0, 0.0, 0.0702], ["N", 0.1667, 0.3333, 0.0702], ["N", 0.3333, 0.6667, 0.0702], ["N", 0.3333, 0.1667, 0.0702], ["N", 0.5, 0.5, 0.0702], ["N", 0.6667, 0.8333, 0.0702], ["N", 0.5, 0.0, 0.0702], ["N", 0.6667, 0.3333, 0.0702], ["N", 0.8333, 0.6667, 0.0702], ["N", 0.8333, 0.1667, 0.0702], ["Ga", 0.0, 0.5, 0.1126], ["Ga", 0.1667, 0.8333, 0.1126], ["Ga", 0.0, 0.0, 0.1126], ["Ga", 0.1667, 0.3333, 0.1126], ["Ga", 0.3333, 0.6667, 0.1126], ["Ga", 0.3333, 0.1667, 0.1126], ["Ga", 0.5, 0.5, 0.1126], ["Ga", 0.6667, 0.8333, 0.1126], ["Ga", 0.5, 0.0, 0.1126], ["Ga", 0.6667, 0.3333, 0.1126], ["Ga", 0.8333, 0.6667, 0.1126], ["Ga", 0.8333, 0.1667, 0.1126], ["N", 0.1667, 0.6667, 0.1264], ["N", 0.3333, 1.0, 0.1264], ["N", 0.1667, 0.1667, 0.1264], ["N", 0.3333, 0.5, 0.1264], ["N", 0.5, 0.8333, 0.1264], ["N", 0.5, 0.3333, 0.1264], ["N", 0.6667, 0.6667, 0.1264], ["N", 0.8333, 1.0, 0.1264], ["N", 0.6667, 0.1667, 0.1264], ["N", 0.8333, 0.5, 0.1264], ["N", 0.0, 0.8333, 0.1264], ["N", 1.0, 0.3333, 0.1264], ["Ga", 0.1667, 0.6667, 0.1689], ["Ga", 0.3333, 1.0, 0.1689], ["Ga", 0.1667, 0.1667, 0.1689], ["Ga", 0.3333, 0.5, 0.1689], ["Ga", 0.5, 0.8333, 0.1689], ["Ga", 0.5, 0.3333, 0.1689], ["Ga", 0.6667, 0.6667, 0.1689], ["Ga", 0.8333, 1.0, 0.1689], ["Ga", 0.6667, 0.1667, 0.1689], ["Ga", 0.8333, 0.5, 0.1689], ["Ga", 0.0, 0.8333, 0.1689], ["Ga", 1.0, 0.3333, 0.1689], ["N", 0.0, 0.5, 0.1827], ["N", 0.1667, 0.8333, 0.1827], ["N", 0.0, 0.0, 0.1827], ["N", 0.1667, 0.3333, 0.1827], ["N", 0.3333, 0.6667, 0.1827], ["N", 0.3333, 0.1667, 0.1827], ["N", 0.5, 0.5, 0.1827], ["N", 0.6667, 0.8333, 0.1827], ["N", 0.5, 0.0, 0.1827], ["N", 0.6667, 0.3333, 0.1827], ["N", 0.8333, 0.6667, 0.1827], ["N", 0.8333, 0.1667, 0.1827], ["Ga", 0.0, 0.5, 0.2251], ["Ga", 0.1667, 0.8333, 0.2251], ["Ga", 0.0, 0.0, 0.2251], ["Ga", 0.1667, 0.3333, 0.2251], ["Ga", 0.3333, 0.6667, 0.2251], ["Ga", 0.3333, 0.1667, 0.2251], ["Ga", 0.5, 0.5, 0.2251], ["Ga", 0.6667, 0.8333, 0.2251], ["Ga", 0.5, 0.0, 0.2251], ["Ga", 0.6667, 0.3333, 0.2251], ["Ga", 0.8333, 0.6667, 0.2251], ["Ga", 0.8333, 0.1667, 0.2251], ["N", 0.1667, 0.6667, 0.239], ["N", 0.3333, 1.0, 0.239], ["N", 0.1667, 0.1667, 0.239], ["N", 0.3333, 0.5, 0.239], ["N", 0.5, 0.8333, 0.239], ["N", 0.5, 0.3333, 0.239], ["N", 0.6667, 0.6667, 0.239], ["N", 0.8333, 1.0, 0.239], ["N", 0.6667, 0.1667, 0.239], ["N", 0.8333, 0.5, 0.239], ["N", 0.0, 0.8333, 0.239], ["N", 1.0, 0.3333, 0.239], ["H", 0.3333, 1.0, 0.2611], ["H", 0.1667, 0.1667, 0.2611], ["H", 0.3333, 0.5, 0.2611], ["H", 0.5, 0.8333, 0.2611], ["H", 0.6667, 0.6667, 0.2611], ["H", 0.6667, 0.1667, 0.2611], ["H", 0.8333, 0.5, 0.2611], ["H", 0.0, 0.8333, 0.2611], ["H", 1.0, 0.3333, 0.2611], ["O", 0.3993, 0.4736, 0.806], ["O", 0.3024, 0.5799, 0.8621], ["O", 0.5784, 0.1642, 0.6858], ["Be", 0.1834, 0.8749, 0.7629], ["Be", 0.9827, 0.3291, 0.7105], ["O", 0.8892, 0.6451, 0.9646], ["Si", 0.0638, 0.0568, 0.7056], ["O", 0.2021, 0.2018, 0.696], ["O", 0.1362, 0.8537, 0.6449], ["Si", 0.0391, 0.8777, 0.8095], ["O", 0.9947, 0.5296, 0.6463], ["O", 0.6916, 0.137, 0.7379], ["O", 0.2085, 0.8206, 0.7359], ["O", 0.6341, 0.7426, 0.7916], ["O", 0.3896, 0.6795, 0.8109], ["O", 0.8405, 0.3147, 0.6982], ["O", 0.1941, 0.4606, 0.7733], ["Be", 0.4177, 0.6222, 0.6648], ["Be", 0.3295, 0.9314, 0.7187], ["Si", 0.4926, 0.3773, 0.878], ["Be", 0.1661, 0.0949, 0.7698], ["Si", 0.5444, 0.5136, 0.7019], ["O", 0.8745, 0.7924, 0.8217], ["O", 0.9283, 0.0051, 0.9062], ["O", 0.4018, 0.0775, 0.8627], ["O", 0.0421, 0.5377, 0.7411], ["Be", 0.8163, 0.1379, 0.7512], ["O", 0.934, 0.3315, 0.9119], ["Si", 0.7747, 0.7552, 0.8524], ["Be", 0.3211, 0.1606, 0.9312], ["Si", 0.3176, 0.9657, 0.839], ["Si", 0.1785, 0.8616, 0.9302], ["O", 0.5595, 0.9802, 0.9596], ["Si", 0.397, 0.1462, 0.7865], ["O", 0.1528, 0.9309, 0.8355], ["Si", 0.0179, 0.9937, 0.9317], ["Si", 0.9772, 0.478, 0.8264], ["O", 0.3087, 0.9717, 0.6879], ["Si", 0.1476, 0.8524, 0.6792], ["Si", 0.8458, 0.0323, 0.6633], ["Si", 0.3076, 0.3213, 0.8221], ["O", 0.6975, 0.0429, 0.6843], ["O", 0.1036, 0.3254, 0.9557], ["Be", 0.0242, 0.2545, 0.846], ["Si", 0.2892, 0.6755, 0.8376], ["Be", 0.7499, 0.2866, 0.7282], ["O", 0.8439, 0.6909, 0.8738], ["Be", 0.9364, 0.9752, 0.7627], ["O", 0.057, 0.9132, 0.6952], ["O", 0.1827, 0.897, 0.9638], ["O", 0.6098, 0.773, 0.9623], ["O", 0.3429, 0.7279, 0.9631], ["Be", 0.6292, 0.6571, 0.9456], ["O", 0.6506, 0.4163, 0.874], ["O", 0.5694, 0.7935, 0.7394], ["Be", 0.7257, 0.6696, 0.8037], ["Be", 0.2856, 0.6887, 0.9316], ["O", 0.9736, 0.0338, 0.6454], ["O", 0.3939, 0.0296, 0.8079], ["O", 0.7855, 0.6046, 0.6442], ["Be", 0.5134, 0.6377, 0.8152], ["Si", 0.6855, 0.8393, 0.7633], ["O", 0.8439, 0.1799, 0.6482], ["O", 0.3999, 0.3155, 0.8481], ["O", 0.726, 0.3369, 0.6492], ["O", 0.7016, 0.0219, 0.9086], ["O", 0.948, 0.9709, 0.9625], ["O", 0.2359, 0.3365, 0.6468], ["O", 0.291, 0.2081, 0.796], ["Be", 0.502, 0.8178, 0.9553], ["Be", 0.8439, 0.504, 0.6517], ["O", 0.4926, 0.7676, 0.683], ["O", 0.5458, 0.2714, 0.7798], ["O", 0.5869, 0.5413, 0.7365], ["O", 0.2807, 0.6192, 0.6488], ["O", 0.303, 0.0127, 0.9179], ["Be", 0.6767, 0.4043, 0.7725], ["O", 0.4777, 0.5113, 0.887], ["O", 0.8269, 0.1743, 0.9587], ["O", 0.3841, 0.4874, 0.6913], ["Be", 0.9246, 0.2966, 0.8806], ["O", 0.8751, 0.644, 0.727], ["O", 0.8026, 0.0064, 0.7667], ["O", 0.9001, 0.152, 0.8679], ["O", 0.4261, 0.1703, 0.6469], ["O", 0.1665, 0.1436, 0.9305], ["Si", 0.9561, 0.3223, 0.9455], ["O", 0.919, 0.0542, 0.696], ["Be", 0.1399, 0.605, 0.6628], ["O", 0.5338, 0.5037, 0.9595], ["O", 0.281, 0.0479, 0.7613], ["Si", 0.7399, 0.214, 0.6712], ["Be", 0.5307, 0.2689, 0.6708], ["Si", 0.0421, 0.4254, 0.7651], ["Be", 0.7842, 0.5279, 0.8617], ["Be", 0.1724, 0.2893, 0.9282], ["O", 0.0741, 0.795, 0.7858], ["O", 0.6798, 0.3702, 0.9612], ["O", 0.7364, 0.6957, 0.9232], ["O", 0.3837, 0.6544, 0.9156], ["O", 0.2996, 0.6523, 0.7235], ["O", 0.1345, 0.6077, 0.8241], ["O", 0.5458, 0.3805, 0.6901], ["O", 0.0624, 0.0647, 0.7414], ["Si", 0.4494, 0.7747, 0.7165], ["Be", 0.8626, 0.7342, 0.9079], ["O", 0.3299, 0.8301, 0.847], ["O", 0.4667, 0.9306, 0.7196], ["O", 0.2166, 0.3823, 0.9025], ["O", 0.7045, 0.8966, 0.6472], ["O", 0.0335, 0.0022, 0.7907], ["Si", 0.3439, 0.5324, 0.8927], ["Be", 0.3139, 0.5376, 0.7925], ["Si", 0.7525, 0.6367, 0.7459], ["O", 0.638, 0.6354, 0.835], ["O", 0.7699, 0.4013, 0.7479], ["O", 0.03, 0.8574, 0.9187], ["O", 0.8641, 0.5168, 0.8361], ["O", 0.9467, 0.4047, 0.7939], ["Be", 0.3875, 0.1056, 0.8927], ["Be", 0.9022, 0.5344, 0.7382], ["Be", 0.1707, 0.6729, 0.7236], ["O", 0.5272, 0.6038, 0.6428], ["O", 0.8087, 0.8064, 0.7516], ["Be", 0.5387, 0.3665, 0.9549], ["O", 0.9843, 0.3736, 0.8508], ["O", 0.3987, 0.2237, 0.9604], ["O", 0.4244, 0.2555, 0.9035], ["O", 0.9526, 0.4518, 0.9618], ["Be", 0.4316, 0.0459, 0.6645], ["O", 0.1078, 0.3804, 0.6916], ["Be", 0.6928, 0.0578, 0.9405], ["Be", 0.5788, 0.906, 0.6642], ["Si", 0.2276, 0.348, 0.6813], ["O", 0.1829, 0.7285, 0.9195], ["Be", 0.6715, 0.6361, 0.6575], ["O", 0.666, 0.6572, 0.6891], ["Be", 0.8322, 0.4958, 0.9574], ["Si", 0.8096, 0.0102, 0.8876], ["O", 0.1512, 0.2776, 0.8306], ["O", 0.4906, 0.9632, 0.6471], ["Be", 0.6062, 0.0585, 0.7111], ["O", 0.9596, 0.2798, 0.745], ["O", 0.7542, 0.88, 0.8643], ["O", 0.735, 0.5711, 0.7796], ["O", 0.1284, 0.6979, 0.6882]]}, "structure_after_r2scan": {"lattice_angstrom": [[9.567, 5.524, 0.0], [-9.567, 5.524, 0.0], [0.0, 0.0, 46.142]], "sites_fractional": [["Ga", 0.0037, 0.5028, 0.6069], ["Ga", 0.1632, 0.8368, 0.607], ["Ga", 0.9988, 0.0025, 0.6082], ["Ga", 0.1748, 0.3317, 0.6098], ["Ga", 0.3256, 0.6603, 0.6095], ["Ga", 0.3433, 0.1691, 0.6112], ["Ga", 0.5001, 0.5122, 0.6077], ["Ga", 0.6701, 0.8371, 0.6073], ["Ga", 0.4958, 0.9921, 0.6079], ["Ga", 0.6678, 0.3311, 0.6078], ["Ga", 0.8314, 0.6632, 0.6061], ["Ga", 0.8367, 0.17, 0.6061], ["N", 0.1671, 0.6712, 0.5939], ["N", 0.3346, 0.001, 0.5943], ["N", 0.1735, 0.1645, 0.5955], ["N", 0.3304, 0.4996, 0.5934], ["N", 0.4968, 0.8258, 0.5949], ["N", 0.5048, 0.3421, 0.5961], ["N", 0.6713, 0.6729, 0.5928], ["N", 0.8336, 0.0042, 0.5926], ["N", 0.6646, 0.1635, 0.5947], ["N", 0.8337, 0.4958, 0.5931], ["N", 0.9948, 0.8338, 0.5939], ["N", 0.0071, 0.3355, 0.5953], ["Ga", 0.1677, 0.6678, 0.5518], ["Ga", 0.3335, 0.0007, 0.5522], ["Ga", 0.1684, 0.1666, 0.5528], ["Ga", 0.3327, 0.5001, 0.5518], ["Ga", 0.4993, 0.8315, 0.5523], ["Ga", 0.5001, 0.3346, 0.5527], ["Ga", 0.6673, 0.6678, 0.5513], ["Ga", 0.8334, 1.0, 0.5512], ["Ga", 0.666, 0.166, 0.5518], ["Ga", 0.8333, 0.4994, 0.5513], ["Ga", 0.9992, 0.8338, 0.5518], ["Ga", 0.0023, 0.334, 0.5522], ["N", 0.0, 0.5, 0.5379], ["N", 0.1667, 0.8333, 0.5379], ["N", 0.0, 0.0, 0.5379], ["N", 0.1667, 0.3333, 0.5379], ["N", 0.3333, 0.6667, 0.5379], ["N", 0.3333, 0.1667, 0.5379], ["N", 0.5, 0.5, 0.5379], ["N", 0.6667, 0.8333, 0.5379], ["N", 0.5, 0.0, 0.5379], ["N", 0.6667, 0.3333, 0.5379], ["N", 0.8333, 0.6667, 0.5379], ["N", 0.8333, 0.1667, 0.5379], ["Ga", 0.0, 0.5, 0.4955], ["Ga", 0.1667, 0.8333, 0.4955], ["Ga", 0.0, 0.0, 0.4955], ["Ga", 0.1667, 0.3333, 0.4955], ["Ga", 0.3333, 0.6667, 0.4955], ["Ga", 0.3333, 0.1667, 0.4955], ["Ga", 0.5, 0.5, 0.4955], ["Ga", 0.6667, 0.8333, 0.4955], ["Ga", 0.5, 0.0, 0.4955], ["Ga", 0.6667, 0.3333, 0.4955], ["Ga", 0.8333, 0.6667, 0.4955], ["Ga", 0.8333, 0.1667, 0.4955], ["N", 0.1667, 0.6667, 0.4816], ["N", 0.3333, 1.0, 0.4816], ["N", 0.1667, 0.1667, 0.4816], ["N", 0.3333, 0.5, 0.4816], ["N", 0.5, 0.8333, 0.4816], ["N", 0.5, 0.3333, 0.4816], ["N", 0.6667, 0.6667, 0.4816], ["N", 0.8333, 1.0, 0.4816], ["N", 0.6667, 0.1667, 0.4816], ["N", 0.8333, 0.5, 0.4816], ["N", 0.0, 0.8333, 0.4816], ["N", 1.0, 0.3333, 0.4816], ["Ga", 0.1667, 0.6667, 0.4392], ["Ga", 0.3333, 1.0, 0.4392], ["Ga", 0.1667, 0.1667, 0.4392], ["Ga", 0.3333, 0.5, 0.4392], ["Ga", 0.5, 0.8333, 0.4392], ["Ga", 0.5, 0.3333, 0.4392], ["Ga", 0.6667, 0.6667, 0.4392], ["Ga", 0.8333, 1.0, 0.4392], ["Ga", 0.6667, 0.1667, 0.4392], ["Ga", 0.8333, 0.5, 0.4392], ["Ga", 0.0, 0.8333, 0.4392], ["Ga", 1.0, 0.3333, 0.4392], ["N", 0.0, 0.5, 0.4253], ["N", 0.1667, 0.8333, 0.4253], ["N", 0.0, 0.0, 0.4253], ["N", 0.1667, 0.3333, 0.4253], ["N", 0.3333, 0.6667, 0.4253], ["N", 0.3333, 0.1667, 0.4253], ["N", 0.5, 0.5, 0.4253], ["N", 0.6667, 0.8333, 0.4253], ["N", 0.5, 0.0, 0.4253], ["N", 0.6667, 0.3333, 0.4253], ["N", 0.8333, 0.6667, 0.4253], ["N", 0.8333, 0.1667, 0.4253], ["Ga", 0.0, 0.5, 0.3829], ["Ga", 0.1667, 0.8333, 0.3829], ["Ga", 0.0, 0.0, 0.3829], ["Ga", 0.1667, 0.3333, 0.3829], ["Ga", 0.3333, 0.6667, 0.3829], ["Ga", 0.3333, 0.1667, 0.3829], ["Ga", 0.5, 0.5, 0.3829], ["Ga", 0.6667, 0.8333, 0.3829], ["Ga", 0.5, 0.0, 0.3829], ["Ga", 0.6667, 0.3333, 0.3829], ["Ga", 0.8333, 0.6667, 0.3829], ["Ga", 0.8333, 0.1667, 0.3829], ["N", 0.1667, 0.6667, 0.3691], ["N", 0.3333, 1.0, 0.3691], ["N", 0.1667, 0.1667, 0.3691], ["N", 0.3333, 0.5, 0.3691], ["N", 0.5, 0.8333, 0.3691], ["N", 0.5, 0.3333, 0.3691], ["N", 0.6667, 0.6667, 0.3691], ["N", 0.8333, 1.0, 0.3691], ["N", 0.6667, 0.1667, 0.3691], ["N", 0.8333, 0.5, 0.3691], ["N", 0.0, 0.8333, 0.3691], ["N", 1.0, 0.3333, 0.3691], ["H", 0.3333, 1.0, 0.3469], ["H", 0.1667, 0.1667, 0.3469], ["H", 0.3333, 0.5, 0.3469], ["H", 0.5, 0.8333, 0.3469], ["H", 0.6667, 0.6667, 0.3469], ["H", 0.6667, 0.1667, 0.3469], ["H", 0.8333, 0.5, 0.3469], ["H", 0.0, 0.8333, 0.3469], ["H", 1.0, 0.3333, 0.3469], ["Ga", 0.9949, 0.4985, 0.0022], ["Ga", 0.165, 0.8356, 0.0005], ["Ga", 0.9955, 0.995, 0.0005], ["Ga", 0.1598, 0.3307, 0.9983], ["Ga", 0.3304, 0.6704, 0.0006], ["Ga", 0.3392, 0.1684, 0.9984], ["Ga", 0.5032, 0.5034, 0.9993], ["Ga", 0.6636, 0.8262, 0.0004], ["Ga", 0.5039, 0.997, 0.9983], ["Ga", 0.6658, 0.3346, 0.0016], ["Ga", 0.84, 0.667, 0.0002], ["Ga", 0.8277, 0.162, 0.0008], ["N", 0.1615, 0.6658, 0.0138], ["N", 0.3398, 0.0026, 0.0131], ["N", 0.167, 0.1669, 0.0112], ["N", 0.3294, 0.4986, 0.0113], ["N", 0.4997, 0.832, 0.0151], ["N", 0.4994, 0.3357, 0.0146], ["N", 0.6709, 0.6651, 0.0142], ["N", 0.8283, 0.9973, 0.0139], ["N", 0.6647, 0.1663, 0.0135], ["N", 0.8314, 0.4959, 0.0162], ["N", 0.001, 0.8355, 0.0154], ["N", 0.9971, 0.3295, 0.0138], ["Ga", 0.166, 0.6671, 0.0563], ["Ga", 0.3354, 0.001, 0.0555], ["Ga", 0.1674, 0.1668, 0.0552], ["Ga", 0.3331, 0.4997, 0.0553], ["Ga", 0.5006, 0.8341, 0.0564], ["Ga", 0.5001, 0.3338, 0.0562], ["Ga", 0.6678, 0.6665, 0.0561], ["Ga", 0.8322, 0.9991, 0.0562], ["Ga", 0.6657, 0.1663, 0.0561], ["Ga", 0.8327, 0.4997, 0.0572], ["Ga", 0.9999, 0.8332, 0.0567], ["Ga", 0.9998, 0.3327, 0.0563], ["N", 0.0, 0.5, 0.0702], ["N", 0.1667, 0.8333, 0.0702], ["N", 0.0, 0.0, 0.0702], ["N", 0.1667, 0.3333, 0.0702], ["N", 0.3333, 0.6667, 0.0702], ["N", 0.3333, 0.1667, 0.0702], ["N", 0.5, 0.5, 0.0702], ["N", 0.6667, 0.8333, 0.0702], ["N", 0.5, 0.0, 0.0702], ["N", 0.6667, 0.3333, 0.0702], ["N", 0.8333, 0.6667, 0.0702], ["N", 0.8333, 0.1667, 0.0702], ["Ga", 0.0, 0.5, 0.1126], ["Ga", 0.1667, 0.8333, 0.1126], ["Ga", 0.0, 0.0, 0.1126], ["Ga", 0.1667, 0.3333, 0.1126], ["Ga", 0.3333, 0.6667, 0.1126], ["Ga", 0.3333, 0.1667, 0.1126], ["Ga", 0.5, 0.5, 0.1126], ["Ga", 0.6667, 0.8333, 0.1126], ["Ga", 0.5, 0.0, 0.1126], ["Ga", 0.6667, 0.3333, 0.1126], ["Ga", 0.8333, 0.6667, 0.1126], ["Ga", 0.8333, 0.1667, 0.1126], ["N", 0.1667, 0.6667, 0.1264], ["N", 0.3333, 1.0, 0.1264], ["N", 0.1667, 0.1667, 0.1264], ["N", 0.3333, 0.5, 0.1264], ["N", 0.5, 0.8333, 0.1264], ["N", 0.5, 0.3333, 0.1264], ["N", 0.6667, 0.6667, 0.1264], ["N", 0.8333, 1.0, 0.1264], ["N", 0.6667, 0.1667, 0.1264], ["N", 0.8333, 0.5, 0.1264], ["N", 0.0, 0.8333, 0.1264], ["N", 1.0, 0.3333, 0.1264], ["Ga", 0.1667, 0.6667, 0.1689], ["Ga", 0.3333, 1.0, 0.1689], ["Ga", 0.1667, 0.1667, 0.1689], ["Ga", 0.3333, 0.5, 0.1689], ["Ga", 0.5, 0.8333, 0.1689], ["Ga", 0.5, 0.3333, 0.1689], ["Ga", 0.6667, 0.6667, 0.1689], ["Ga", 0.8333, 1.0, 0.1689], ["Ga", 0.6667, 0.1667, 0.1689], ["Ga", 0.8333, 0.5, 0.1689], ["Ga", 0.0, 0.8333, 0.1689], ["Ga", 1.0, 0.3333, 0.1689], ["N", 0.0, 0.5, 0.1827], ["N", 0.1667, 0.8333, 0.1827], ["N", 0.0, 0.0, 0.1827], ["N", 0.1667, 0.3333, 0.1827], ["N", 0.3333, 0.6667, 0.1827], ["N", 0.3333, 0.1667, 0.1827], ["N", 0.5, 0.5, 0.1827], ["N", 0.6667, 0.8333, 0.1827], ["N", 0.5, 0.0, 0.1827], ["N", 0.6667, 0.3333, 0.1827], ["N", 0.8333, 0.6667, 0.1827], ["N", 0.8333, 0.1667, 0.1827], ["Ga", 0.0, 0.5, 0.2251], ["Ga", 0.1667, 0.8333, 0.2251], ["Ga", 0.0, 0.0, 0.2251], ["Ga", 0.1667, 0.3333, 0.2251], ["Ga", 0.3333, 0.6667, 0.2251], ["Ga", 0.3333, 0.1667, 0.2251], ["Ga", 0.5, 0.5, 0.2251], ["Ga", 0.6667, 0.8333, 0.2251], ["Ga", 0.5, 0.0, 0.2251], ["Ga", 0.6667, 0.3333, 0.2251], ["Ga", 0.8333, 0.6667, 0.2251], ["Ga", 0.8333, 0.1667, 0.2251], ["N", 0.1667, 0.6667, 0.239], ["N", 0.3333, 1.0, 0.239], ["N", 0.1667, 0.1667, 0.239], ["N", 0.3333, 0.5, 0.239], ["N", 0.5, 0.8333, 0.239], ["N", 0.5, 0.3333, 0.239], ["N", 0.6667, 0.6667, 0.239], ["N", 0.8333, 1.0, 0.239], ["N", 0.6667, 0.1667, 0.239], ["N", 0.8333, 0.5, 0.239], ["N", 0.0, 0.8333, 0.239], ["N", 1.0, 0.3333, 0.239], ["H", 0.3333, 1.0, 0.2611], ["H", 0.1667, 0.1667, 0.2611], ["H", 0.3333, 0.5, 0.2611], ["H", 0.5, 0.8333, 0.2611], ["H", 0.6667, 0.6667, 0.2611], ["H", 0.6667, 0.1667, 0.2611], ["H", 0.8333, 0.5, 0.2611], ["H", 0.0, 0.8333, 0.2611], ["H", 1.0, 0.3333, 0.2611], ["O", 0.3946, 0.4705, 0.8061], ["O", 0.2977, 0.5774, 0.862], ["O", 0.5744, 0.1625, 0.6862], ["Be", 0.1785, 0.8721, 0.763], ["Be", 0.9787, 0.3276, 0.7107], ["O", 0.887, 0.6437, 0.9644], ["Si", 0.0592, 0.055, 0.7058], ["O", 0.1976, 0.2002, 0.6963], ["O", 0.1335, 0.8529, 0.645], ["Si", 0.0341, 0.8746, 0.8096], ["O", 0.9918, 0.5284, 0.6465], ["O", 0.6869, 0.1344, 0.7381], ["O", 0.2038, 0.818, 0.7361], ["O", 0.6295, 0.7404, 0.7918], ["O", 0.385, 0.6768, 0.8109], ["O", 0.8366, 0.3131, 0.6984], ["O", 0.1892, 0.4576, 0.7734], ["Be", 0.414, 0.6205, 0.6649], ["Be", 0.3251, 0.9292, 0.719], ["Si", 0.488, 0.3751, 0.878], ["Be", 0.1608, 0.0923, 0.7699], ["Si", 0.5402, 0.5122, 0.7021], ["O", 0.8697, 0.7896, 0.8219], ["O", 0.9247, 0.0041, 0.9063], ["O", 0.3975, 0.075, 0.8628], ["O", 0.0371, 0.5354, 0.7413], ["Be", 0.8112, 0.1359, 0.7517], ["O", 0.9312, 0.3304, 0.912], ["Si", 0.7699, 0.7529, 0.8526], ["Be", 0.318, 0.1588, 0.9313], ["Si", 0.3129, 0.9632, 0.8391], ["Si", 0.1741, 0.8595, 0.9302], ["O", 0.5568, 0.9804, 0.9597], ["Si", 0.3914, 0.1435, 0.7866], ["O", 0.148, 0.9281, 0.8356], ["Si", 0.0147, 0.9929, 0.9318], ["Si", 0.9723, 0.4759, 0.8264], ["O", 0.3047, 0.9701, 0.6882], ["Si", 0.1438, 0.8511, 0.6793], ["Si", 0.8415, 0.0304, 0.6635], ["Si", 0.3025, 0.3186, 0.8222], ["O", 0.6933, 0.041, 0.6844], ["O", 0.1012, 0.3241, 0.9557], ["Be", 0.0199, 0.2531, 0.8462], ["Si", 0.2844, 0.6729, 0.8375], ["Be", 0.7452, 0.2838, 0.7284], ["O", 0.8392, 0.6887, 0.874], ["Be", 0.9315, 0.9729, 0.7629], ["O", 0.053, 0.9119, 0.6953], ["O", 0.1794, 0.8955, 0.9638], ["O", 0.6068, 0.7729, 0.9624], ["O", 0.3398, 0.7266, 0.963], ["Be", 0.6242, 0.6566, 0.9454], ["O", 0.6459, 0.4141, 0.8739], ["O", 0.565, 0.7914, 0.7397], ["Be", 0.7205, 0.6668, 0.804], ["Be", 0.2816, 0.6871, 0.9317], ["O", 0.9699, 0.0327, 0.6457], ["O", 0.3888, 0.0271, 0.808], ["O", 0.7833, 0.6044, 0.6448], ["Be", 0.5085, 0.6345, 0.8152], ["Si", 0.6809, 0.8374, 0.7635], ["O", 0.8397, 0.1782, 0.6484], ["O", 0.3951, 0.3126, 0.8482], ["O", 0.723, 0.3357, 0.6494], ["O", 0.6979, 0.0209, 0.9088], ["O", 0.946, 0.9707, 0.9626], ["O", 0.2325, 0.3353, 0.647], ["O", 0.2856, 0.2053, 0.7962], ["Be", 0.4992, 0.8179, 0.9557], ["Be", 0.8411, 0.503, 0.6519], ["O", 0.489, 0.7657, 0.6833], ["O", 0.5402, 0.2688, 0.7798], ["O", 0.582, 0.5391, 0.7368], ["O", 0.2778, 0.6188, 0.649], ["O", 0.2988, 0.0104, 0.9179], ["Be", 0.6715, 0.4016, 0.7726], ["O", 0.4729, 0.5092, 0.8869], ["O", 0.8247, 0.1736, 0.9588], ["O", 0.3798, 0.4854, 0.6916], ["Be", 0.9213, 0.2951, 0.8808], ["O", 0.87, 0.6414, 0.7272], ["O", 0.7981, 0.0044, 0.7671], ["O", 0.896, 0.1502, 0.868], ["O", 0.4224, 0.1692, 0.6473], ["O", 0.1637, 0.1424, 0.9305], ["Si", 0.9538, 0.3213, 0.9456], ["O", 0.9142, 0.0521, 0.6962], ["Be", 0.1372, 0.605, 0.6629], ["O", 0.5316, 0.503, 0.9595], ["O", 0.2751, 0.0449, 0.7614], ["Si", 0.7359, 0.2125, 0.6714], ["Be", 0.5271, 0.2674, 0.6712], ["Si", 0.0374, 0.4229, 0.7652], ["Be", 0.7794, 0.5259, 0.8616], ["Be", 0.169, 0.2877, 0.9282], ["O", 0.0693, 0.792, 0.7859], ["O", 0.6776, 0.369, 0.9612], ["O", 0.7315, 0.6964, 0.9232], ["O", 0.3793, 0.6527, 0.9154], ["O", 0.2954, 0.6502, 0.7238], ["O", 0.1297, 0.6053, 0.8241], ["O", 0.5421, 0.3793, 0.6904], ["O", 0.0573, 0.0622, 0.7416], ["Si", 0.4451, 0.7724, 0.7168], ["Be", 0.8577, 0.7332, 0.9081], ["O", 0.3254, 0.8276, 0.847], ["O", 0.4621, 0.9282, 0.7199], ["O", 0.2124, 0.3802, 0.9025], ["O", 0.7008, 0.895, 0.6474], ["O", 0.0284, 0.999, 0.7909], ["Si", 0.3392, 0.5302, 0.8926], ["Be", 0.3096, 0.5348, 0.7925], ["Si", 0.7476, 0.6342, 0.7462], ["O", 0.6328, 0.6333, 0.8352], ["O", 0.7643, 0.3986, 0.748], ["O", 0.0258, 0.856, 0.9188], ["O", 0.8593, 0.515, 0.8361], ["O", 0.942, 0.4022, 0.794], ["Be", 0.3833, 0.1035, 0.8927], ["Be", 0.8969, 0.5316, 0.7382], ["Be", 0.1663, 0.6703, 0.7237], ["O", 0.5239, 0.6013, 0.6432], ["O", 0.8038, 0.8039, 0.7519], ["Be", 0.5364, 0.3656, 0.9549], ["O", 0.9796, 0.3719, 0.8509], ["O", 0.3962, 0.2227, 0.9603], ["O", 0.4204, 0.2535, 0.9035], ["O", 0.9508, 0.4508, 0.962], ["Be", 0.4276, 0.0444, 0.6648], ["O", 0.1041, 0.379, 0.6919], ["Be", 0.6898, 0.0584, 0.9406], ["Be", 0.5749, 0.904, 0.6644], ["Si", 0.2235, 0.3463, 0.6815], ["O", 0.1779, 0.726, 0.9196], ["Be", 0.6685, 0.6353, 0.6578], ["O", 0.6617, 0.6561, 0.6894], ["Be", 0.83, 0.4943, 0.9575], ["Si", 0.8057, 0.0088, 0.8878], ["O", 0.1464, 0.2754, 0.8307], ["O", 0.4881, 0.9628, 0.6474], ["Be", 0.6018, 0.0559, 0.7113], ["O", 0.9542, 0.2773, 0.7451], ["O", 0.7499, 0.878, 0.8645], ["O", 0.73, 0.5684, 0.7799], ["O", 0.1246, 0.6966, 0.6884]]}, "definitions": "The barrier for holes is the channel's valence edge less the insulator's, and that for electrons is the insulator's conduction edge less the channel's. By our own rule, the glass's valence edge passes over one filled level for every 20 anions, which in oxides usually puts it 0.2 to 0.7 eV under the highest, and with nitrogen can put it further. Its conduction edge passes over up to as many empty levels that are spread over fewer than ten atoms.", "run_times": ["r²SCAN and HSE06 on the channel's crystal (4 atoms): 11 s on 16 vCPUs (Intel Xeon).", "melt, quench and vibrations of the glass with PET-MAD, 6 runs (132 atoms): 2,958 to 4,995 s each on 4 vCPUs (AMD EPYC).", "r²SCAN relaxation of the glass in the DFT code, 6 runs (132 atoms): 100 to 735 s each on 16 vCPUs (AMD EPYC, Intel Xeon).", "levels of the glass in the DFT code, once with HSE06 and twice with dielectric-dependent PBE0, 6 runs (132 atoms): 166 to 368 s each on 16 vCPUs (AMD EPYC, Intel Xeon).", "melt and quench of the insulator on the channel with PET-MAD, 10 runs (314 atoms): 649 to 1,782 s each on 16 vCPUs (AMD EPYC, Intel Xeon).", "r²SCAN relaxation of the stack in the DFT code, 10 runs (404 atoms): 347 to 1,100 s each on 16 vCPUs (AMD EPYC, Intel Xeon)."]}